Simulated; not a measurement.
{"formula": "Sr2AlGe", "space_group": "P2_1/m", "property": "relaxed structure and formation energy", "method": {"name": "r²SCAN", "program": "dft", "known_error": "On alloys and other crystals with few anions or none in our tests, it missed measured formation enthalpies by 0.05 eV per atom and volumes by 1.5% on average. Its competing phases and elements may have used any of our builds. Put on one zero, their energies agreed within 0.13 meV per atom in nine of ten, but about one magnetic run in fifty ended in another state."}, "notes": ["A learned potential took the relaxation's first steps, and DFT finished it. No distortion of lower symmetry was looked for, except any that an order of spins or orbitals brings, so the crystal may be unstable against one.", "The hull is built from a list of measured and predicted phases of these elements, in the same method. Most of those were relaxed by a learned potential and then loosely by DFT, which in a few left the potential's cell as it was.", "The states at the Fermi level are averaged over about 0.1 eV.", "A label such as Sr1 counts that element's sites, in the structure's order.", "The formation energy is relative to fcc Sr (ferromagnetic in r²SCAN, unlike the real metal; the moments lower that metal by about 8 meV per Sr atom), fcc Al and diamond Ge.", "Our list of phases has no other structure of this formula, so none was compared."], "structure": {"cell": {"a": 6.437, "b": 4.29, "c": 9.382, "beta": 107.22}, "sites": [["Sr", "2e", 0.2042, 0.25, 0.4252], ["Sr", "2e", 0.7168, 0.25, 0.9333], ["Al", "2e", 0.6552, 0.25, 0.2792], ["Ge", "2e", 0.1539, 0.25, 0.7833]], "relaxed_in": "r²SCAN", "before_relaxation": {"source": "a calculated one from the Alexandria database", "space_group": "P2_1/m", "cell": {"a": 6.457, "b": 4.313, "c": 9.397, "beta": 107.39}, "sites": [["Sr", "2e", 0.2055, 0.25, 0.4249], ["Sr", "2e", 0.7164, 0.25, 0.9334], ["Al", "2e", 0.6541, 0.25, 0.2803], ["Ge", "2e", 0.1544, 0.25, 0.7826]]}}, "values": {"formation_energy_eV_per_atom": -0.517, "energy_above_hull_meV_per_atom": 46, "cohesive_energy_eV_per_atom": 3.28, "band_gap_eV": 0.0, "states_at_fermi_level_per_eV_per_atom": 0.53, "unenhanced_sommerfeld_coefficient_mJ_per_K2_per_mol_of_atoms": 1.26, "density_g_per_cm3": 3.69, "volume_Å3_per_atom": 30.93, "magnetic_order": "none", "dimensions_of_bonding": 3, "is_polar": false, "nearest_neighbours_Å": {"Al–Ge": 2.62, "Sr–Ge": 3.32}, "neighbours": {"Sr1": "3 Ge (2 at 3.33 and 1 at 3.47 Å), 4 Al (1 at 3.39, 2 at 3.41 and 1 at 3.56 Å) and 8 Sr at 3.96 to 4.29 Å", "Sr2": "4 Ge (2 at 3.32, 1 at 3.48 and 1 at 3.50 Å), 3 Al (1 at 3.38 and 2 at 3.39 Å) and 6 Sr (2 at 4.00, 2 at 4.09 and 2 at 4.15 Å)", "Al": "2 Ge at 2.62 Å (110° apart) and 7 Sr at 3.38 to 3.56 Å", "Ge": "2 Al at 2.62 Å (110° apart) and 7 Sr at 3.32 to 3.50 Å"}, "lowest_mixture_of_other_formulas": [{"formula": "Sr3Al2Ge2", "space_group": "Immm", "share_of_atoms": 0.438, "formation_energy_eV_per_atom": -0.602, "structure_is_from": "the Materials Project"}, {"formula": "Sr2Ge", "space_group": "Pnma", "share_of_atoms": 0.375, "formation_energy_eV_per_atom": -0.649, "structure_is_from": "the Materials Project"}, {"formula": "SrAl2", "space_group": "Imma", "share_of_atoms": 0.188, "formation_energy_eV_per_atom": -0.3, "structure_is_from": "the Materials Project"}], "energy_above_that_mixture_meV_per_atom": 46}, "notes_on_the_results": {"notes": ["The relaxed crystal is itself among the listed phases, one from Alexandria.", "Weak moments appear on a coarse mesh of k-points, but not on the finest."]}, "run_times": {"relaxation_and_ground_state": ["The learned potential PET-MAD, first guess at the structure, which DFT may not use (8 atoms): 15 s on 4 vCPUs (AMD EPYC).", "r²SCAN single point, 5 runs (8 atoms): from 10 s (140 k-points, light settings) to 37 s (140 k-points, spin-polarised, light settings) on 4 vCPUs (AMD EPYC), summing to 1.9 min.", "r²SCAN single point, 2 runs (8 atoms, 360 k-points, spin-polarised): 26 to 30 s each on 16 vCPUs (AMD EPYC).", "r²SCAN relaxation (8 atoms, 168 k-points, spin-polarised, 5 steps): 22 s on 16 vCPUs (AMD EPYC).", "r²SCAN single point with band energies (8 atoms, 192 k-points, bands at 272 k-points): 13 s on 16 vCPUs (AMD EPYC).", "Together these used 33 vCPU-minutes."]}}